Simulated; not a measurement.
{"title": "CH₃* → CH₃(g), at a surface Si atom on otherwise H-covered 4H-SiC(11-20)", "sort": "desorption of a radical", "process": "epitaxy on 4H-SiC from the vapour, or its doping, pretreatment or contamination", "equation": "CH₃* → CH₃(g)", "surface": "H-covered 4H-SiC(11-20): the unreconstructed a-plane. Each dangling bond bears H, except at the reacting site. The site is two bonded surface atoms (Si and C), of which the first bears CH₃ and the second H. The step takes place at the first of those two atoms. In the equation, * marks a group on the surface.", "series": [{"series": "desorption of a radical, as the face changes (reaction: CH₃* → CH₃(g); crystal: 4H-SiC; cover of the other sites: H; other atom's group: H)", "what_changes": "the face", "here": "(11-20), at a surface Si atom"}, {"series": "desorption of a radical, as the reaction changes (crystal: 4H-SiC; face: (11-20); cover of the other sites: H; other atom's group: H; at a surface Si atom)", "what_changes": "the reaction", "here": "CH₃* → CH₃(g)"}], "method": {"slab": "The slab has 5 atomic layers, and was built at the bulk's r²SCAN+rVV10 lattice constants. Its lowest layer is held, as is the underside's ending of H. The top's reconstruction and cover were chosen, and weren't tested against others. For this record DFT relaxed all but the 32 held atoms of the slab's 115 (Si₄₀C₄₁H₃₄), in a periodic cell of 10.65 by 10.07 Å at 90° (1.07 nm²) that is 22.5 Å high.", "dft": "Plane-wave PAW DFT in our DFT code, with a cutoff of 510 eV (around which the plane waves fade out), a 2×2 mesh of k-points shifted from Γ by 0.5 and 0.5 of a step, Gaussian smearing of 0.02 eV and a dipole correction. Each gas is one molecule in a box, at the same cutoff. Structures were converged on r²SCAN+rVV10's own forces, to 0.03 eV/Å unless a doubt says otherwise, by our optimiser, in which a learned potential only chooses the next point. Each energy is then a single point with a search for lower electronic states, magnetic ones included. The values in HSE06-D3(BJ), rev-vdW-DF2, RPBE and ωB97M-V are such single points on r²SCAN+rVV10's structures, and not those methods' own minima or saddles. RPBE has no dispersion term, so can put a state that dispersion binds, as it does a large adsorbed molecule, far too high.", "search": "Where a state's sites or forms were searched, that was done with the potential PET-MAD (PET-MAD-S 1.6, learned from r²SCAN without spin), with D3(BJ) added. DFT relaxed the lowest few, and its lowest is given, passing over any that were seen to have split or swapped atoms. A lower form may exist."}, "known_errors": ["Too few measurements were found to check this sort of step. Against the measured barrier to methyl's desorption from GaAs(001), whose face and coverage needn't be ours, r²SCAN+rVV10 was 0.37 eV too low (19% of its size). On the same structures the error was 0.26 eV (13%) in HSE06-D3(BJ), 0.36 eV (18%) in rev-vdW-DF2, 0.74 eV (38%) in RPBE.", "On our structures, mostly of non-metals, VASP's single points repeated 133 of r²SCAN+rVV10's barriers to 0.008 eV on average (1% of their mean size), and 159 reaction energies to 0.012 eV (1%). A finer k-mesh moved such values by under 0.01 eV on average (under 1%), and by 0.17 eV at most.", "Energies are electronic ones, extrapolated to no smearing, with no zero-point, thermal or entropy terms and no spin–orbit coupling. They hold for this slab and coverage, and the slab's size wasn't varied for this case."], "values": [{"quantity": "desorption energy", "definition": "The energy that it takes to break the Si–C bond and carry the radical to the gas, with the surface relaxed before and after. No path between the two was calculated.", "eV": {"r²SCAN+rVV10": 3.61, "HSE06-D3(BJ)": 3.86, "rev-vdW-DF2": 3.72, "RPBE": 3.15, "ωB97M-V": 4.06}, "agreement": "The slab's 4 methods with dispersion agree on the sign, and span 0.45 eV, or 12% of r²SCAN+rVV10's value. RPBE, without dispersion, has the same sign as r²SCAN+rVV10."}], "states": {"about": "All of these are r²SCAN+rVV10's, unless a key names another method. An atom's number is its place in the cell, and a bonded neighbour is any atom within about 1.3 times the sum of the covalent radii, which at a saddle can be a mere contact. Atoms' moments are Hirshfeld's. A slab's gap and edges are those of the whole thin slab at its k-points, surface states and underside included, so they aren't the material's own. Those points omit Γ, so they can overstate even the slab's gap, and serve only to compare states. Where a molecule has no bound empty level, its LUMO is a state of its box. The dipole is the whole cell's, and is positive where its positive end is on top.", "each": [{"state": "the surface before", "formula": "Si₄₀C₄₁H₃₄", "forms_relaxed_by_dft": 2, "bonded_neighbours_Å": {"Si9": "C8 1.87, C11 1.87, C112 1.88, C23 1.90", "C112": "H113 1.09, H115 1.09, H114 1.10, Si9 1.88"}, "bader_charges_e": {"Si9": 2.91, "C112": -0.73}, "gap_eV": {"r²SCAN+rVV10": 3.95, "HSE06-D3(BJ)": 4.54}, "band_edges_from_the_vacuum_eV": {"r²SCAN+rVV10": {"highest_filled": -5.49, "lowest_empty": -1.54}, "HSE06-D3(BJ)": {"highest_filled": -5.89, "lowest_empty": -1.35}}, "dipole_e_Å": 0.06, "positions_Å": "C8 6.20 4.39 13.31; Si9 4.46 5.06 13.39; C11 4.46 6.94 13.30; C23 3.55 4.41 11.86; C112 3.84 4.70 15.13; H113 3.80 3.65 15.41; H114 4.58 5.18 15.77; H115 2.88 5.16 15.36"}, {"state": "the surface after", "formula": "Si₄₀C₄₀H₃₁", "forms_relaxed_by_dft": 2, "bonded_neighbours_Å": {"Si9": "C8 1.87, C11 1.88, C23 1.88"}, "bader_charges_e": {"Si9": 2.15}, "moments_muB": {"cell": 1.0, "Si9": 0.6}, "gap_eV": {"r²SCAN+rVV10": 1.9, "HSE06-D3(BJ)": 2.34}, "band_edges_from_the_vacuum_eV": {"r²SCAN+rVV10": {"highest_filled": -4.56, "lowest_empty": -2.66}, "HSE06-D3(BJ)": {"highest_filled": -4.84, "lowest_empty": -2.5}}, "dipole_e_Å": -0.01, "positions_Å": "C8 6.19 4.38 13.32; Si9 4.44 5.05 13.33; C11 4.45 6.93 13.32; C23 3.55 4.40 11.81"}, {"state": "CH₃ in the gas", "formula": "CH₃", "bonded_neighbours_Å": {"C1": "H4 1.08, H3 1.08, H2 1.08"}, "bader_charges_e": {"C1": -0.1}, "moments_muB": {"molecule": 1.0, "C1": 0.82}, "homo_lumo_gap_eV": {"r²SCAN+rVV10": 3.84, "HSE06-D3(BJ)": 4.4}}]}, "run_times": ["relaxations with the learned potential PET-MAD and D3(BJ), 2 runs (111 to 115 atoms): 22 to 71 s each on 8 vCPUs (AMD EPYC, Intel Xeon).", "r²SCAN+rVV10 relaxation in our DFT code, with the learned potential PET-MAD choosing the steps, 4 runs (111 to 115 atoms): 87 to 171 s each on 16 vCPUs (AMD EPYC, Intel Xeon).", "r²SCAN+rVV10 single point in our DFT code, with a search for lower electronic states, 4 runs (111 to 115 atoms): 60 to 104 s each on 16 vCPUs (AMD EPYC, AMD EPYC 9755, Intel Xeon).", "rev-vdW-DF2 single point in our DFT code, with a search for lower electronic states, 2 runs (111 to 115 atoms): 48 to 70 s each on 16 vCPUs (AMD EPYC, Intel Xeon).", "RPBE single point in our DFT code, with a search for lower electronic states, 2 runs (111 to 115 atoms): 42 to 84 s each on 16 vCPUs (AMD EPYC, Intel Xeon).", "HSE06-D3(BJ) single point in our DFT code, with a search for lower electronic states, 2 runs (111 to 115 atoms): 213 to 239 s each on 16 vCPUs (AMD EPYC).", "ωB97M-V single point in our DFT code, with a search for lower electronic states, 2 runs (111 to 115 atoms): 819 to 878 s each on 16 vCPUs (AMD EPYC).", "r²SCAN+rVV10 relaxation of a molecule in our DFT code, with the learned potential PET-MAD choosing the steps (4 atoms): 38 s on 8 vCPUs (AMD EPYC).", "r²SCAN+rVV10 single point of a molecule in our DFT code, with a search for lower electronic states (4 atoms): 19 s on 8 vCPUs (AMD EPYC).", "rev-vdW-DF2 single point of a molecule in our DFT code, with a search for lower electronic states (4 atoms): 12 s on 8 vCPUs (AMD EPYC).", "RPBE single point of a molecule in our DFT code, with a search for lower electronic states (4 atoms): 8 s on 8 vCPUs (AMD EPYC).", "HSE06-D3(BJ) single point of a molecule in our DFT code, with a search for lower electronic states (4 atoms): 12 s on 8 vCPUs (AMD EPYC).", "ωB97M-V single point of a molecule in our DFT code, with a search for lower electronic states (4 atoms): 27 s on 8 vCPUs (AMD EPYC)."]}